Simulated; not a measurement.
{"property": "adsorption energy", "adsorbate": "Zr(OiPr)4", "adsorbate_name": "tetraisopropoxozirconium", "adsorbate_formula": "C12H28O4Zr", "surface": "bare Cu(111)", "series": ["Adsorption of compounds of Zr on bare Cu(111), changing the ligands", "Adsorption of the compounds M(OiPr)4 on bare Cu(111), changing the central atom M", "Adsorption of Zr(OiPr)4 on the metals, nitrides and oxides that meet in selective deposition, changing the surface"], "definition": "The energy of the slab with one adsorbate, less those of the relaxed clean slab and the free adsorbate, so that a negative one means binding. It has no zero-point, thermal or spin–orbit term.", "method": "Plane-wave PAW DFT, with a dipole correction and Gaussian smearing of 0.2 eV, extrapolated to none. r²SCAN+rVV10 relaxed the slabs at a cutoff of 570 eV with a shifted 2×2 mesh, and their energies are single points with a shifted 3×3 mesh. rev-vdW-DF2 and vdW-DF2 each relaxed the lowest structure and its references again, with no search of its own (so a looser form may be lower in it) and with the slab scaled to its own lattice, at 510 eV (570 for vdW-DF2). The free adsorbate is in a box, at Γ with 0.01 eV of smearing, relaxed from a conformer that the learned potential OrbMol chose. The DFT code's cutoffs are the middle of a smooth edge, and its single points have its search for lower electronic states. The slab's runs have no spin.", "slab": "The slab was cut from the bulk crystal, with 4 atomic layers. The lowest 2 are held at the bulk's places. Its pattern was then repeated in a wider cell. Its cell has 108 Cu, and one adsorbate on one side, which is 0.67 per nm².", "search": "The learned potential PET-MAD with D3 and another learned potential proposed poses from 240 starts and 48 further moves. DFT took a few steps in 10 trials, and went on to relax 3. The search was for the whole molecule, and didn't look for its reactions, whose products may lie much lower. Starts were put in contact, so a barrier may lie between the gas and a structure here.", "known_errors": "Against 16 measured energies of NH₃ and small organic molecules on Cu, Ag, Au and Pt, r²SCAN+rVV10 failed our check. It missed them by 0.22 eV on average (31% of their mean), always binding too strongly, and changes between like cases by 0.22 eV (42%). The other methods' errors in the energies were 11% in rev-vdW-DF2, 34% in vdW-DF2 and 55% in RPBE (4 cases). None of those adsorbates had Zr. Against the RPA on its own structures, on Cu, Ru, Mo and TiN, r²SCAN+rVV10 bound molecules more strongly by 0.42 eV on average (44%, in 38 cases), and atoms and radicals by 0.45 eV (12%, in 17). rev-vdW-DF2 did so by 21% and 13%. In 70 random cases, two searches that were at least as thorough as this one differed by over 0.05 eV in five (by up to 1.2 eV, or about 50%), and in a sixth only one of them found a minimum with the molecule whole. So a lower structure is missed in a few per cent or more. In 25 cases, 1.3 to 2 times the area moved the energy by 0.02 eV on average (1%), and 0.19 at most. On ten metallic faces two more held layers moved CO's and O's energies by 0.06 eV on average (2%), and by 0.13 at most.", "notes": ["The energies count from a single molecule, but its vapour can be largely dimers or larger clusters, from which it would bind less strongly."], "adsorption_energy_eV": {"r²SCAN+rVV10": -2.0, "rev-vdW-DF2": -1.47, "vdW-DF2": -1.05}, "agreement": "The 3 functionals agree on the sign. They span 0.95 eV, or 48% of r²SCAN+rVV10's value.", "log10_of_the_desorption_rate_per_s": {"about": "Only an estimate, which takes the binding energy for the barrier. Its prefactor of 1e16 per second is assumed, and could be off by two or three powers of ten. Each 0.1 eV of error in the energy is about another, and r²SCAN+rVV10 mostly binds too strongly, so the true rate is probably higher, and may lie outside the range. A reaction may come first.", "150 °C": {"r²SCAN+rVV10": -8, "range_over_the_functionals": [-8, 3]}, "300 °C": {"r²SCAN+rVV10": -2, "range_over_the_functionals": [-2, 7]}}, "in_r²SCAN+rVV10": {"geometry": {"about": "A bond here is a distance within 0.4 Å of the sum of two covalent radii, or 0.3 Å with H.", "binding": "Its Zr is bonded to 1 Cu of the surface; 2 of its O are each bonded to 1 Cu of the surface.", "bonds_to_the_surface": {"adsorbate Zr (which had bonds to 4 O) to surface Cu": {"ang": [3.2], "bond_index_ICOBI": [0.1]}, "adsorbate O (which had bonds to 1 C and 1 Zr) to surface Cu": {"ang": [2.12, 2.14], "bond_index_ICOBI": [0.12, 0.11]}}, "height_of_its_lowest_O_over_the_outermost_Cu_ang": 2.22, "its_most_changed_bonds_free_and_adsorbed_ang": {"Zr–O": [[1.941, 2.02], [1.935, 2.012], [1.936, 1.919], [1.937, 1.927]], "C–O": [[1.405, 1.434], [1.405, 1.434], [1.405, 1.413], [1.404, 1.408]], "C–H": [[1.1, 1.112], [1.099, 1.111], [1.1, 1.111], [1.09, 1.094]]}, "largest_move_in_the_slab_but_for_H_ang": {"Cu": 0.14}, "shortest_distance_to_its_periodic_images_ang": 4.89}, "parts_of_the_energy_eV": {"straining_the_slab": 0.13, "straining_the_adsorbate": 0.32, "between_its_periodic_images_without_the_slab": -0.02, "joining_the_two_in_those_shapes": -2.43}, "rVV10's_term_within_the_whole_eV": -1.18, "bader_charges_e": {"net_on_the_adsorbate's_atoms": -0.06, "at_its_closest_bonds_before_and_after": {"adsorbate Zr (which had bonds to 4 O)": [2.62, 2.56], "adsorbate O (which had bonds to 1 C and 1 Zr)": [-1.26, -1.22], "surface Cu": [-0.03, -0.13]}}, "dipole_of_the_free_adsorbate_debye": 0.69, "work_function_clean_and_covered_eV": [4.94, 3.62], "d_band_centre_of_the_clean_site_from_the_fermi_level_eV": {"Cu": -2.6}, "other_relaxed_structures": [{"binding": "Its Zr is bonded to 2 Cu of the surface; 2 of its O are each bonded to 1 Cu of the surface.", "closest_bonds": ["adsorbate Zr (which had bonds to 4 O) to surface Cu, 2.99 Å", "adsorbate O (which had bonds to 1 C and 1 Zr) to surface Cu, 2.08 Å"], "energy_from_the_same_zero_eV": -1.96}, {"binding": "Its Zr is bonded to 1 Cu of the surface; 2 of its O are each bonded to 1 Cu of the surface.", "closest_bonds": ["adsorbate Zr (which had bonds to 4 O) to surface Cu, 3.15 Å", "adsorbate O (which had bonds to 1 C and 1 Zr) to surface Cu, 2.15 Å"], "energy_from_the_same_zero_eV": -1.96}], "structure": {"about": "In Å, from the slab's nearest atom, with z along the outward normal.", "cell_ang": [[13.081, 0.0, 0.0], [-6.541, 11.329, 0.0], [0.0, 0.0, 30.0]], "adsorbate": ["Zr 2.86 -2.77 2.97", "C -0.05 -5.63 3.67", "C 1.39 -5.74 3.20", "C 2.23 -6.69 4.03", "O 1.99 -4.46 3.16", "H -0.09 -5.26 4.70", "H -0.54 -6.60 3.61", "H -0.60 -4.93 3.03", "H 1.38 -6.11 2.15", "H 1.81 -7.69 3.99", "H 3.25 -6.73 3.63", "H 2.27 -6.36 5.07", "C 1.54 0.76 3.65", "C 0.82 -0.35 2.90", "C -0.12 -1.18 3.76", "O 1.79 -1.21 2.27", "H 2.18 1.31 2.96", "H 0.82 1.45 4.08", "H 2.16 0.34 4.45", "H 0.22 0.11 2.09", "H -0.90 -0.54 4.18", "H -0.59 -1.95 3.15", "H 0.42 -1.65 4.58", "C 6.58 -1.93 3.61", "C 6.01 -3.13 2.90", "C 5.83 -4.35 3.78", "O 4.76 -2.79 2.29", "H 5.91 -1.61 4.41", "H 7.56 -2.16 4.03", "H 6.70 -1.10 2.90", "H 6.70 -3.41 2.08", "H 5.14 -4.14 4.61", "H 5.43 -5.19 3.20", "H 6.79 -4.66 4.21", "C 4.19 -1.76 6.88", "C 2.89 -2.16 6.19", "C 2.37 -3.50 6.67", "O 3.10 -2.20 4.80", "H 4.55 -0.81 6.50", "H 4.96 -2.52 6.70", "H 4.04 -1.68 7.96", "H 2.14 -1.39 6.39", "H 3.12 -4.28 6.49", "H 2.15 -3.48 7.74", "H 1.46 -3.77 6.14"], "nearest_atoms_of_the_slab": ["Cu 0.00 0.00 0.00", "Cu 6.63 -3.83 0.00", "Cu 2.19 -1.28 0.19", "Cu 4.43 -2.56 0.19", "Cu 2.22 -6.33 0.03", "Cu 0.03 -5.06 0.02", "Cu 6.61 -1.26 0.01", "Cu 0.04 -7.58 0.04", "Cu 2.23 1.26 0.02", "Cu 8.78 -2.54 0.03", "Cu 0.04 2.50 0.04", "Cu 0.01 -2.56 0.03", "Cu 2.22 -3.82 0.02", "Cu 4.40 -5.09 0.03", "Cu -2.15 1.24 0.05", "Cu 8.78 -5.07 0.05", "Cu -2.15 -1.29 0.04", "Cu -2.14 -3.81 0.05", "Cu 6.59 -6.33 0.05", "Cu 2.22 -8.84 0.05", "Cu 4.42 0.00 0.04", "Cu -2.14 -6.32 0.05", "Cu 8.77 -0.02 0.05", "Cu 6.59 1.24 0.05", "Cu 2.22 3.76 0.05", "Cu 4.41 2.50 0.05", "Cu 4.40 -7.58 0.05"]}}, "as_the_other_functionals_relaxed_it": {"rev-vdW-DF2": {"lattice_longer_by_percent": 1.3, "binding": "2 of its O are each bonded to 1 Cu of the surface; its Zr is bonded to 1 Cu of the surface.", "bond_from_its_O_to_Cu_ang": 2.2}, "vdW-DF2": {"lattice_longer_by_percent": 5.4, "binding": "Its O is near enough to the surface's Cu for a long or partial bond.", "distance_from_its_O_to_Cu_ang": 2.42}}, "orbital_levels_from_the_vacuum_eV": {"about": "An empty level within 1.2 eV of the vacuum is left out.", "r²SCAN+rVV10": {"free_adsorbate": {"highest_filled": -6.17}}}, "runs_below": "They are those on the slab with its adsorbate, and any that ran out of memory. The references' had like inputs, and are left out with their warnings. The first steps were stopped after six on purpose, which the DFT code can call a failure.", "run_times": ["relaxations with a learned potential, and not DFT (153 atoms): 62 s on one shared H100.", "search for poses with the learned potential PET-MAD-S 1.6.0 and D3 (153 atoms): 2,012 s on 16 vCPUs (AMD EPYC).", "r²SCAN+rVV10 first steps from several poses in the DFT code, 3 runs (153 atoms): 2,029 to 4,030 s each on 8 vCPUs (AMD EPYC).", "r²SCAN+rVV10 relaxation, 3 runs (153 atoms): 309 to 1,745 s each on 8 vCPUs (AMD EPYC).", "r²SCAN+rVV10 single point, 3 runs (153 atoms): 571 to 1,155 s each on 16 vCPUs (AMD EPYC).", "rev-vdW-DF2 relaxation (153 atoms): 1,443 s on 8 vCPUs (Intel Xeon).", "rev-vdW-DF2 single point (153 atoms): 112 s on 32 vCPUs (AMD EPYC).", "run in the DFT code that needed more memory: 252 s on 8 vCPUs (Intel Xeon).", "vdW-DF2 relaxation (153 atoms): 506 s on 16 vCPUs (AMD EPYC).", "vdW-DF2 single point (153 atoms): 120 s on 32 vCPUs (AMD EPYC)."]}